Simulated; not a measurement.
{"what": "Modifying a surface, as before an etch: added H, on bare VN(100)", "coverage": "8 H atoms in the cell, which is 11.9 per nm², or 1 for each (1×1) cell of the unreconstructed face", "series": "The coverage changes, through 1, 2, 4, 6, 8, 12 and 16 in the cell.", "method": "Plane-wave PAW DFT in our DFT code, with a smooth cutoff centred on 570 eV, a shifted 4×4 mesh, a dipole correction, and Gaussian smearing of 0.2 eV, extrapolated to zero. Slabs and gases were relaxed in r²SCAN+rVV10. RPBE and rev-vdW-DF2 are single points on the r²SCAN+rVV10 structures and lattice, and of those only rev-vdW-DF2 has dispersion. The cell keeps the untreated lattice, so a modified layer can be strained. Energies have no zero-point, thermal or spin–orbit terms, and none is a barrier. Each slab's energy had a search for lower electronic states, spin-polarised ones included. Each gas is the lowest of a few shapes, in each functional's own lowest spin, which needn't be the measured ground state.", "starting_surface": "V₃₂N₃₂, over 67.0 Å². The slab was cut from the bulk crystal, with 4 atomic layers. The lowest 2 are held at the bulk's places.", "search": "Basin hopping with short anneals, on the learned potentials PET-MAD-XS and PET-MAD-S (1.6), which have no spin, tried 10,425 structures, with the added atoms on the surface, in its bonds and beneath it. From the lowest, 400 more were tried on another learned potential. The lowest structures on like materials and with other added elements were also tried here, first on a learned potential. The surface's own atoms could move, but none was added or lost. A structure didn't count if a molecule had come off (but for a hydride that hydrogen bonds hold), if two like added atoms had bonded, if one lay among the held atoms, or if it stood over 6 Å above the starting top. DFT calculated 13 of them and relaxed 9, with PET-MAD-S choosing the optimiser's steps. 7 others went uncalculated, for want of time. The lowest in this cell needn't be the real surface's form, nor one that it can reach.", "known_errors": "This surface's values haven't been checked against measurements. On elemental metals, r²SCAN+rVV10 overbound 14 measured adatoms by a mean 12% of their bonds (0.41 eV), and RPBE erred by 5%. Against nine measured enthalpies of reactions among main-group gases, the bare electronic energies were off by a mean 2% (0.16 eV) in r²SCAN+rVV10, 8% in RPBE, 5% in rev-vdW-DF2 and 2% in HSE06. Against four of tungsten's fluorides, which also lack spin–orbit coupling, r²SCAN+rVV10 overbound by a mean 7% (0.9 eV). Removal energies haven't been checked against measurements, and aren't etch rates. They can jump by several eV between coverages, with how well the hole heals. Of about 1,600 whose remaining atoms another calculation also reached, a fifth were over 10% lower with the rest in its lowest known form. RPBE's removal energies can be far below the others'. In one test each on Si, TiN and HfO₂, relaxing the slabs in RPBE at its own volume raised them by 1, 5 and 19% (up to 0.65 eV), which closed under a fifth of that difference. A second search, twice as hard and from another seed, ended over 0.05 eV a cell above or below the first in 3 of 78 plain overlayers, and in 33 of 76 rebuilt layers. Those 33 differed by a median 3% of the mean reaction energy (0.04 eV), and four by over 10%. On the same structures and one k-point, VASP differed from our DFT code by a mean 0.7% in both 173 reaction energies (0.01 eV) and 100 removal energies (0.03 eV). Lower structures can still have been missed. A rebuilt layer's shift of levels depends on the structure that its search ended in, which all the methods share. In 76 such layers a second search moved it by a mean 22% (0.24 eV) in r²SCAN+rVV10, and by up to 2 eV, with a change of sign. It moved 78 plain overlayers' shifts by a mean 4%, and seven of those by 0.05 to 0.5 eV. ", "doubts": ["Some of these results are doubtful; see the notes after them."], "lowest_structure_in_r²SCAN+rVV10": "Back bonds broken in the cell: 7. Added atoms that lie beneath a neighbour, other than H on N, O or a halogen: 0. Formed, and still on the surface: 1 NH₃ (1 bonded to an atom of the surface).", "reaction_energies_eV (negative is downhill)": [{"reaction": "1/2 H₂(g) → H(surface)", "mean_from_the_starting_surface": {"r²SCAN+rVV10": -0.12, "RPBE": -0.06, "rev-vdW-DF2": -0.12}, "methods_on_its_sign": "they agree", "mean_from_6_to_8_in_the_cell": {"r²SCAN+rVV10": -0.31, "RPBE": -0.13, "rev-vdW-DF2": -0.25}}, {"reaction": "H(g) → H(surface)", "mean_from_the_starting_surface": {"r²SCAN+rVV10": -2.46, "RPBE": -2.35, "rev-vdW-DF2": -2.55}, "methods_on_its_sign": "they agree"}], "taking_off_an_atom": {"about": "The energy to take one atom of the surface into the gas, alone or with ligands from within 5 Å. PET-MAD-S ranked up to 12 unlike atoms that have enough within that reach, mostly with only their own and the nearest others, and DFT relaxed what the easiest of those left behind. That had no further search, so each value is an upper bound on its reaction's energy in this cell. A lone atom was taken from a modified site. Bonds and moves are net changes, since a like atom can drop into the hole. Only these products were tried.", "from_this_surface": [{"leaves_as": "VH(g)", "its_unpaired_electrons_in_r²SCAN+rVV10": 4, "energy_eV": {"r²SCAN+rVV10": 6.33, "RPBE": 5.82, "rev-vdW-DF2": 7.16}, "methods_on_the_sign": "they agree", "bonds_cut": {"V–N": 4, "V–H": 1}, "its_ligands": "It had 1 of its 1 ligand already.", "atoms_tried": 8, "largest_move_of_the_rest_Å": 0.34, "doubts": ["Some of these results are doubtful; see the notes after them."], "notes_on_the_results": {"doubts": ["It's magnetic in r²SCAN+rVV10 (34.8 μB over all atoms) but hardly or not at all in rev-vdW-DF2, so that may be r²SCAN's known excess of magnetism.", "In r²SCAN+rVV10 the program warned of: unconfirmed state.", "In RPBE the program warned of: unconfirmed state.", "In rev-vdW-DF2 the program warned of: unconfirmed state."]}}, {"leaves_as": "NH₃(g)", "its_unpaired_electrons_in_r²SCAN+rVV10": 0, "energy_eV": {"r²SCAN+rVV10": 1.14, "RPBE": 0.42, "rev-vdW-DF2": 0.95}, "methods_on_the_sign": "they agree", "bonds_cut": {"V–N": 1}, "its_ligands": "It had 3 of its 3 ligands already.", "atoms_tried": 8, "largest_move_of_the_rest_Å": 0.2, "doubts": ["Some of these results are doubtful; see the notes after them."], "notes_on_the_results": {"doubts": ["It's magnetic in r²SCAN+rVV10 (34.5 μB over all atoms) but hardly or not at all in rev-vdW-DF2, so that may be r²SCAN's known excess of magnetism.", "In r²SCAN+rVV10 the program warned of: unconfirmed state.", "In RPBE the program warned of: unconfirmed state.", "In rev-vdW-DF2 the program warned of: unconfirmed state."]}}], "from_the_starting_surface": [{"leaves_as": "V(g)", "its_unpaired_electrons_in_r²SCAN+rVV10": 5, "energy_eV": {"r²SCAN+rVV10": 7.63, "RPBE": 6.79, "rev-vdW-DF2": 8.02}, "methods_on_the_sign": "they agree", "bonds_cut": {"V–N": 5}, "atoms_tried": 1, "largest_move_of_the_rest_Å": 0.19, "doubts": ["Some of these results are doubtful; see the notes after them."], "with_the_rest_in_its_lowest_known_form": {"about": "Another calculation reached a lower structure of the remaining atoms, by taking VBr₄ off the surface with added Br (4 in the cell). Getting there from this one may take several hops, which weren't calculated, or only another order of the spins.", "energy_eV": {"r²SCAN+rVV10": 7.47, "RPBE": 6.84, "rev-vdW-DF2": 8.05}, "doubts": ["Some of these results are doubtful; see the notes after them."], "notes_on_the_results": {"doubts": ["It's magnetic in r²SCAN+rVV10 (34.9 μB over all atoms) but hardly or not at all in rev-vdW-DF2, so that may be r²SCAN's known excess of magnetism.", "In r²SCAN+rVV10 the program warned of: unconfirmed state.", "In RPBE the program warned of: unconfirmed state.", "In rev-vdW-DF2 the program warned of: unconfirmed state."]}}, "notes_on_the_results": {"doubts": ["It's magnetic in r²SCAN+rVV10 (34.2 μB over all atoms) but hardly or not at all in rev-vdW-DF2, so that may be r²SCAN's known excess of magnetism.", "In r²SCAN+rVV10 the program warned of: unconfirmed state.", "In RPBE the program warned of: unconfirmed state.", "In rev-vdW-DF2 the program warned of: unconfirmed state."]}}]}, "the_modified_layer": {"about": "All in r²SCAN+rVV10, as means over each group. For the surface's own atoms, two numbers are the values before and after the modification. Bonds are judged by distance. A back bond joins two of the starting surface's atoms, other than H and terminal groups, and counts as broken once it's 25% longer or another atom has gone into it. ICOHP (more negative for a stronger covalent bond, and not a bond energy) and the bond order ICOBI come from our DFT code's own, still provisional projection, and compare only between bonds of the same elements. Bader's charges are left out where their basins are in doubt. Löwdin's depend on the projection, and show only trends.", "added_atoms": [{"atoms": "5 H, bonded to 1 N", "height_over_those_Å": 0.45, "Bader_charge_e": 0.38, "Löwdin_charge_e": 0.32, "H–N": {"length_Å": 1.018, "ICOHP_eV": -8.97, "ICOBI": 0.86}}, {"atoms": "1 H, bonded to 3 V", "height_over_those_Å": 0.53, "Bader_charge_e": -0.63, "Löwdin_charge_e": -0.3, "H–V": {"length_Å": 1.968, "range_Å": [1.87, 2.03], "ICOHP_eV": -1.44, "ICOBI": 0.2}}, {"atoms": "1 H, bonded to 4 V", "height_over_those_Å": 0.34, "Bader_charge_e": -0.62, "Löwdin_charge_e": -0.3, "H–V": {"length_Å": 2.057, "range_Å": [1.88, 2.24], "ICOHP_eV": -1.19, "ICOBI": 0.17}}, {"atoms": "1 H, bonded to 1 V", "height_over_those_Å": 1.66, "Bader_charge_e": -0.5, "Löwdin_charge_e": -0.35, "H–V": {"length_Å": 1.729, "ICOHP_eV": -3.09, "ICOBI": 0.62}}], "lowest_and_highest_added_atom_over_the_starting_top_Å": [-0.35, 2.57], "mean_distance_to_the_nearest_like_added_atom_Å": {"H": 1.87}, "the_surface's_atoms": [{"atoms": "1 N, bonded to 2 H of the added atoms", "rise_Å": 1.23, "Bader_charge_e": [-1.64, -1.32], "change_of_Löwdin_charge_e": 0.06, "back_bonds_an_atom": {"before": 5.0, "kept": 2.0, "broken": 3.0}, "kept_back_bonds": {"to": "V", "length_Å": [2.056, 2.122], "ICOHP_eV": [-3.42, -3.16], "ICOBI": [0.537, 0.498]}}, {"atoms": "1 lifted N, bonded to 3 H of the added atoms", "rise_Å": 2.07, "Bader_charge_e": [-1.64, -1.13], "change_of_Löwdin_charge_e": 0.2, "back_bonds_an_atom": {"before": 5.0, "kept": 1.0, "broken": 4.0}, "kept_back_bonds": {"to": "V", "length_Å": [2.058, 2.196], "ICOHP_eV": [-3.39, -2.51], "ICOBI": [0.542, 0.351]}}, {"atoms": "6 V, bonded to 1 H of the added atoms", "rise_Å": 0.0, "Bader_charge_e": [1.68, 1.57], "change_of_Löwdin_charge_e": -0.1, "size_of_the_Hirshfeld_moment_μB": [0.98, 1.03], "back_bonds_an_atom": {"before": 5.3, "kept": 4.5, "broken": 0.8}, "kept_back_bonds": {"to": "N", "length_Å": [2.04, 2.033], "ICOHP_eV": [-3.41, -3.47], "ICOBI": [0.524, 0.519]}}, {"atoms": "1 V, bonded to 2 H of the added atoms", "rise_Å": 0.08, "Bader_charge_e": [1.71, 1.63], "change_of_Löwdin_charge_e": -0.16, "size_of_the_Hirshfeld_moment_μB": [0.85, 0.14], "back_bonds_an_atom": {"before": 5.0, "kept": 4.0, "broken": 1.0}, "kept_back_bonds": {"to": "N", "length_Å": [2.029, 2.013], "ICOHP_eV": [-3.56, -3.76], "ICOBI": [0.578, 0.601]}}], "broken_back_bonds_in_the_cell": 7, "the_cell's_net_and_summed_absolute_moments_μB": {"before": [5.45, 36.8], "after": [4.18, 34.3], "note": "19.3 of that last sum lies on the held atoms at the slab's back, and not in the modified layer."}}, "levels_eV": {"work_function_before_and_after": {"r²SCAN+rVV10": [3.64, 2.72], "RPBE": [3.5, 2.61], "rev-vdW-DF2": [4.04, 3.05]}, "its_change": {"r²SCAN+rVV10": -0.93, "RPBE": -0.89, "rev-vdW-DF2": -0.99}}, "other_structures": {"others_that_r²SCAN+rVV10_relaxed_to_within_0.01_to_0.2_eV_a_cell": 3, "some_with_other_sites_or_bonds (which needn't be the next lowest)": [{"r²SCAN+rVV10_energy_above_this_one_eV_a_cell": 2.95, "added_atoms": "4 H bonded to 1 N; 4 H bonded to 1 V. Broken bonds of the surface's own: 0."}]}, "structure": {"about": "Relaxed in r²SCAN+rVV10, in Cartesian Å, and without its 32 deepest atoms.", "cell": [[8.183, 0.0, 0.0], [0.0, 8.183, 0.0], [0.0, 0.0, 26.0]], "added": ["H 5.36 2.32 10.92", "H 6.76 1.46 10.82", "H 6.80 3.07 10.56", "H 6.50 7.58 10.22", "H 7.66 6.41 10.11", "H 0.03 4.34 9.88", "H 5.92 0.20 8.02", "H 0.26 6.00 8.00"], "others": ["N 6.24 2.23 10.42", "N 7.12 7.09 9.57", "N 1.98 8.12 8.39", "N 4.16 6.20 8.37", "N 8.17 1.98 8.37", "N 4.07 2.03 8.36", "N 2.07 4.10 8.35", "N 6.18 4.17 8.29", "V 6.10 2.21 8.23", "V 0.16 3.89 8.22", "V 0.08 0.05 8.18", "V 6.02 6.01 8.13", "V 4.03 4.06 8.12", "V 2.06 2.04 8.11", "V 2.24 6.12 8.08", "V 3.92 0.06 8.07", "N 6.14 6.14 6.22", "V 8.15 2.05 6.22", "N 8.18 8.18 6.21", "N 0.00 4.09 6.21", "V 2.02 4.09 6.21", "V 4.13 2.05 6.20", "V 2.03 8.17 6.19", "N 2.04 2.04 6.19", "V 4.11 6.15 6.19", "N 4.08 4.09 6.18", "V 6.14 4.09 6.17", "V 6.13 0.03 6.16", "N 4.08 0.01 6.16", "N 2.06 6.13 6.15", "N 6.14 2.06 6.14", "V 0.02 6.12 6.14"]}, "notes_on_the_results": {"doubts": ["It's magnetic in r²SCAN+rVV10 (34.3 μB over all atoms) but hardly or not at all in rev-vdW-DF2, so that may be r²SCAN's known excess of magnetism.", "In r²SCAN+rVV10 the program warned of: unconfirmed state.", "In RPBE the program warned of: unconfirmed state.", "In rev-vdW-DF2 the program warned of: unconfirmed state.", "Of the starting surface: It's magnetic in r²SCAN+rVV10 (36.8 μB over all atoms) but hardly or not at all in rev-vdW-DF2, so that may be r²SCAN's known excess of magnetism.", "Of the starting surface: In r²SCAN+rVV10 the program warned of: unconfirmed state.", "Of the starting surface: In RPBE the program warned of: unconfirmed state.", "Of the starting surface: In rev-vdW-DF2 the program warned of: unconfirmed state."]}, "run_times": ["r²SCAN+rVV10 relaxation of the starting surface in our DFT code, with other functionals' single points (64 atoms): 5,488 s on 16 vCPUs (AMD EPYC).", "r²SCAN+rVV10 relaxations of a gas in our DFT code, with other functionals' single points, 5 runs (1 to 4 atoms): 29 to 2,395 s each on 8 vCPUs (AMD EPYC, AMD EPYC 9755).", "relaxations with the treatment undone, on the learned potential PET-MAD-S (1.6): 45 s on 32 vCPUs (AMD EPYC 9755).", "r²SCAN+rVV10 relaxations of the surfaces that products leave behind, in our DFT code, with other functionals' single points, 2 runs (63 to 70 atoms): 2,286 to 6,634 s each on 32 vCPUs (AMD EPYC, AMD EPYC 9755).", "basin hopping on the learned potentials PET-MAD-XS and PET-MAD-S (1.6), 2 runs (72 atoms): 957 to 1,325 s each on 16 vCPUs (AMD EPYC, Intel Xeon).", "random changes to structures, with no calculation, 2 runs: 9 s each on 4 vCPUs (AMD EPYC).", "relaxations with a learned potential, and not DFT, 4 runs (72 atoms): 2 to 34 s each on one shared H100.", "r²SCAN+rVV10 relaxations of a coverage's candidates in our DFT code, with other functionals' single points (72 atoms): 19,608 s on 32 vCPUs (Intel Xeon).", "a look for atoms to remove, on the learned potential PET-MAD-S (1.6): 45 s on 32 vCPUs (AMD EPYC 9755)."]}